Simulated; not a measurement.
{"material": "amorphous Al₀.₆Lu₀.₄O₁.₅ on GaSb", "family": "amorphous insulators on silicon, germanium and other cubic channels", "design": {"channel": "GaSb", "host": "Al", "guest": "Lu", "share": 0.4, "nitrogen": 0}, "what": "one periodic stack of amorphous Al₀.₆Lu₀.₄O₁.₅ and GaSb(001), with two interfaces", "formula": "Al41Ga48Lu27O114Sb40", "method": "A stack is periodic, with two abrupt interfaces on GaSb(001), and has no native oxide, interlayer, hydrogen or fixed charge. Both of the channel's faces end in Ga. The insulator has just enough extra anions to take the electrons of the faces' cut bonds. The insulator was melted and quenched between the faces by the learned potential PET-MAD, with every mass set to 25 u, under restraints that keep the channel whole, its back bonds free of anions, the anions apart and the film unpolarised. Then r²SCAN relaxed it for up to about eight steps at one k-point, with the channel's inner planes held, and lined up the two sides by the potentials at their atoms. The insulator's edges are medians over 6 cells of the glass alone, which PET-MAD quenched and r²SCAN relaxed. They are from PBE0 with 1/ε∞ of exact exchange, in one snapshot of PET-MAD's zero-point and 300 K vibrations. The channel's edges are HSE06's at r²SCAN's lattice, with the valence edge raised as spin–orbit coupling raises r²SCAN's. The code is our DFT code, but for the channel's lattice and spin–orbit shift and the glass's ε∞, which are VASP's.", "check_against_measurements": {"summary": "This method failed its check, against internal photoemission from one group on 12 channels and photoemission from seven groups on silicon. Between channels, a change in the insulator's conduction edge over the channel's valence edge was 0.68 eV off (root mean square), where 0.5 was allowed and predicting no change gives 0.70. A change of insulator was 0.69 eV off for electrons, against 0.64, and 0.87 for holes, against 0.92. Without silica, both were about twice as far off as predicting no change. Against internal photoemission, the conduction edges of insulators other than silica lay 0.5 eV too low on silicon, on average, and 0.5 eV too high on germanium. Barriers for holes were 0.7 eV too high on average, and Al₂O₃'s and HfO₂'s on silicon 0.9 to 2.3 eV too high. Nine of the alloy channels weren't compared, SiGe among them. The channel's gap, which the barrier for electrons subtracts, is unchecked, as are the density, the permittivity and the bonds.", "properties": {}}, "caveats": ["The potential feels no long-range field, and it sets where the ions near the interface end up, and so the interface's dipole. Melting eight pairs again in r²SCAN moved their mean barriers by up to 0.7 eV, and the standard errors leave that out.", "A stack has a gap if r²SCAN gives it over 0.3 eV at its one k-point. The others are averaged in, and the mean is unsound if they are the majority.", "By our own rule, a cell is partly crystallised if its cations' strongest Bragg peak is over half a perfect crystal's. Glassy ones have 0.15 to 0.4 of it, and some lie between.", "The hybrid's gaps of these glasses can miss those of real films by about 2 eV either way. Silica's is 9.9 eV against a measured 8.9 (Afanas'ev and Stesmans, 2000)."], "against_photoemission": "This very pair wasn't compared. In the check's Al₂O₃ on GaSb, the insulator's conduction edge over the channel's valence edge is within 0.1 eV of one group's measured value, and the barrier for holes is 1.14 eV above what follows from that group's gap of the insulator. This design may miss by another amount.", "this_stack": {"electron_barrier_ev": 2.773, "hole_barrier_ev": 3.187, "r2scan_gap_at_one_k_point_ev": 1.052}, "mean_of_all_stacks": {"electron_barrier_ev": 2.357, "hole_barrier_ev": 3.603, "percent_with_a_gap": 100.0}, "partly_crystallised": false, "strongest_bragg_peak_of_the_cations": 0.127, "mean_atom_of_the_channel_faces": {"bonds_to_insulator_anions": 1.812, "bonds_to_insulator_cations": 0.312, "bonds_along_the_face": 0.0, "share_with_under_four_bonds": 0.25}, "largest_force_left_ev_angstrom": 0.051, "quench_ps": 13.8, "structure_from_learned_potential": {"lattice_angstrom": [[12.272, 0.0, 0.0], [0.0, 12.272, 0.0], [0.0, 0.0, 33.128]], "sites_fractional": [["Ga", 0.9948, 0.9801, 0.4511], ["Ga", 0.2683, 0.2888, 0.4643], ["Ga", 0.9902, 0.4578, 0.4665], ["Ga", 0.2388, 0.7713, 0.458], ["Ga", 0.5114, 0.995, 0.4604], ["Ga", 0.8038, 0.2337, 0.4867], ["Ga", 0.4842, 0.4667, 0.4644], ["Ga", 0.7991, 0.7803, 0.4651], ["Sb", 0.1303, 0.3779, 0.413], ["Sb", 0.3802, 0.1334, 0.4208], ["Sb", 0.1299, 0.878, 0.4043], ["Sb", 0.375, 0.6256, 0.4213], ["Sb", 0.639, 0.3576, 0.426], ["Sb", 0.871, 0.1294, 0.4194], ["Sb", 0.641, 0.8722, 0.4165], ["Sb", 0.8796, 0.6144, 0.4228], ["Ga", 0.0013, 0.2497, 0.3707], ["Ga", 0.263, 0.0135, 0.3686], ["Ga", 0.9944, 0.739, 0.3701], ["Ga", 0.256, 0.5084, 0.3702], ["Ga", 0.5075, 0.2541, 0.373], ["Ga", 0.7497, 0.0038, 0.3698], ["Ga", 0.4998, 0.7483, 0.3724], ["Ga", 0.7449, 0.4958, 0.3746], ["Sb", 0.125, 0.125, 0.3241], ["Sb", 0.375, 0.375, 0.3241], ["Sb", 0.125, 0.625, 0.3241], ["Sb", 0.375, 0.875, 0.3241], ["Sb", 0.625, 0.125, 0.3241], ["Sb", 0.875, 0.375, 0.3241], ["Sb", 0.625, 0.625, 0.3241], ["Sb", 0.875, 0.875, 0.3241], ["Ga", 0.0, 0.0, 0.2778], ["Ga", 0.25, 0.25, 0.2778], ["Ga", 0.0, 0.5, 0.2778], ["Ga", 0.25, 0.75, 0.2778], ["Ga", 0.5, 0.0, 0.2778], ["Ga", 0.75, 0.25, 0.2778], ["Ga", 0.5, 0.5, 0.2778], ["Ga", 0.75, 0.75, 0.2778], ["Sb", 0.125, 0.375, 0.2315], ["Sb", 0.375, 0.125, 0.2315], ["Sb", 0.125, 0.875, 0.2315], ["Sb", 0.375, 0.625, 0.2315], ["Sb", 0.625, 0.375, 0.2315], ["Sb", 0.875, 0.125, 0.2315], ["Sb", 0.625, 0.875, 0.2315], ["Sb", 0.875, 0.625, 0.2315], ["Ga", 0.0, 0.25, 0.1852], ["Ga", 0.25, 0.0, 0.1852], ["Ga", 0.0, 0.75, 0.1852], ["Ga", 0.25, 0.5, 0.1852], ["Ga", 0.5, 0.25, 0.1852], ["Ga", 0.75, 0.0, 0.1852], ["Ga", 0.5, 0.75, 0.1852], ["Ga", 0.75, 0.5, 0.1852], ["Sb", 0.125, 0.125, 0.1389], ["Sb", 0.375, 0.375, 0.1389], ["Sb", 0.125, 0.625, 0.1389], ["Sb", 0.375, 0.875, 0.1389], ["Sb", 0.625, 0.125, 0.1389], ["Sb", 0.875, 0.375, 0.1389], ["Sb", 0.625, 0.625, 0.1389], ["Sb", 0.875, 0.875, 0.1389], ["Ga", 0.0024, 0.9977, 0.093], ["Ga", 0.2547, 0.2513, 0.0901], ["Ga", 0.9978, 0.503, 0.0936], ["Ga", 0.2543, 0.7491, 0.0939], ["Ga", 0.4968, 0.0074, 0.0905], ["Ga", 0.7593, 0.2392, 0.0943], ["Ga", 0.4947, 0.5051, 0.093], ["Ga", 0.7471, 0.7527, 0.0909], ["Sb", 0.12, 0.3798, 0.0448], ["Sb", 0.3907, 0.1442, 0.0408], ["Sb", 0.1448, 0.8877, 0.0504], ["Sb", 0.3735, 0.6349, 0.0399], ["Sb", 0.6363, 0.3803, 0.0564], ["Sb", 0.8733, 0.11, 0.0443], ["Sb", 0.6263, 0.8891, 0.0409], ["Sb", 0.8826, 0.6338, 0.0475], ["Ga", 0.9686, 0.2667, 0.0046], ["Ga", 0.2648, 0.0088, 0.9997], ["Ga", 0.021, 0.762, 0.0072], ["Ga", 0.1909, 0.5579, 0.0067], ["Ga", 0.5641, 0.2516, 0.0013], ["Ga", 0.7337, 0.0268, 0.9875], ["Ga", 0.447, 0.8208, 0.0047], ["Ga", 0.7773, 0.4769, 0.0106], ["O", 0.8024, 0.3042, 0.8264], ["O", 0.1754, 0.2233, 0.5006], ["Al", 0.439, 0.2563, 0.6641], ["O", 0.3745, 0.1088, 0.8537], ["Al", 0.9119, 0.9946, 0.8585], ["Lu", 0.5873, 0.2059, 0.742], ["O", 0.9671, 0.5991, 0.7821], ["O", 0.5931, 0.0353, 0.8296], ["Al", 0.0077, 0.4499, 0.6372], ["O", 0.6262, 0.4549, 0.8269], ["Lu", 0.7629, 0.6161, 0.6336], ["O", 0.4406, 0.4852, 0.5848], ["O", 0.1822, 0.0376, 0.871], ["Al", 0.5667, 0.533, 0.5663], ["O", 0.3678, 0.9141, 0.9748], ["O", 0.9951, 0.9522, 0.656], ["O", 0.2739, 0.6195, 0.7953], ["Al", 0.6261, 0.5046, 0.7771], ["Al", 0.9225, 0.2513, 0.8484], ["Al", 0.3984, 0.8057, 0.8638], ["Lu", 0.2606, 0.1243, 0.6072], ["Al", 0.1073, 0.3806, 0.8769], ["O", 0.3651, 0.836, 0.5724], ["O", 0.7448, 0.3301, 0.9179], ["O", 0.1491, 0.2418, 0.8715], ["Al", 0.24, 0.0913, 0.7412], ["Al", 0.1357, 0.9558, 0.6631], ["O", 0.9424, 0.1571, 0.706], ["Al", 0.0624, 0.6919, 0.6558], ["O", 0.2986, 0.6035, 0.5263], ["O", 0.7066, 0.537, 0.9659], ["O", 0.8055, 0.707, 0.5751], ["O", 0.4167, 0.6658, 0.8647], ["O", 0.7815, 0.9505, 0.8471], ["Lu", 0.1347, 0.5537, 0.5655], ["Lu", 0.6591, 0.8488, 0.7202], ["Lu", 0.3978, 0.3435, 0.7796], ["Al", 0.5191, 0.4044, 0.8591], ["Lu", 0.4085, 0.7025, 0.77], ["O", 0.3601, 0.3901, 0.4896], ["O", 0.5504, 0.6214, 0.7871], ["Al", 0.2344, 0.1451, 0.836], ["Al", 0.5165, 0.1511, 0.8509], ["Al", 0.6848, 0.7633, 0.5541], ["O", 0.9302, 0.7297, 0.6368], ["O", 0.9132, 0.5004, 0.9397], ["Al", 0.3356, 0.4326, 0.6141], ["O", 0.5332, 0.4922, 0.8998], ["O", 0.6732, 0.525, 0.6816], ["Lu", 0.5165, 0.7893, 0.6157], ["Lu", 0.8115, 0.484, 0.8402], ["O", 0.7037, 0.863, 0.7846], ["Al", 0.7325, 0.1628, 0.5831], ["Al", 0.9026, 0.8013, 0.5918], ["O", 0.1772, 0.0766, 0.789], ["O", 0.7537, 0.2614, 0.7384], ["Al", 0.2746, 0.7395, 0.5369], ["O", 0.192, 0.9802, 0.7109], ["O", 0.5136, 0.5069, 0.517], ["O", 0.582, 0.6727, 0.5728], ["O", 0.3001, 0.5136, 0.6567], ["O", 0.2127, 0.0666, 0.9526], ["O", 0.5193, 0.3799, 0.6548], ["Al", 0.538, 0.0691, 0.6439], ["O", 0.5587, 0.4112, 0.7434], ["Al", 0.0604, 0.2023, 0.6817], ["Al", 0.0431, 0.8538, 0.5145], ["O", 0.5049, 0.9347, 0.657], ["O", 0.0318, 0.703, 0.707], ["O", 0.3765, 0.0491, 0.7376], ["Lu", 0.1286, 0.8687, 0.8575], ["O", 0.1629, 0.4808, 0.9082], ["O", 0.8369, 0.9232, 0.602], ["Al", 0.8899, 0.8625, 0.9372], ["O", 0.1348, 0.446, 0.8308], ["O", 0.8861, 0.4992, 0.658], ["O", 0.0173, 0.4146, 0.5867], ["O", 0.9313, 0.1293, 0.8738], ["Lu", 0.0814, 0.1239, 0.9142], ["Al", 0.3654, 0.4803, 0.535], ["O", 0.1186, 0.1133, 0.6458], ["O", 0.7274, 0.5449, 0.8914], ["O", 0.5018, 0.2168, 0.7976], ["O", 0.1766, 0.4611, 0.7409], ["O", 0.7675, 0.9468, 0.941], ["Al", 0.8868, 0.3564, 0.9347], ["O", 0.2534, 0.4275, 0.5692], ["O", 0.5619, 0.3319, 0.954], ["O", 0.7001, 0.7703, 0.5034], ["O", 0.4896, 0.9931, 0.5128], ["O", 0.5601, 0.1696, 0.6816], ["O", 0.0862, 0.9903, 0.4987], ["O", 0.7969, 0.7278, 0.7285], ["O", 0.6671, 0.0625, 0.62], ["Lu", 0.9079, 0.8339, 0.6927], ["Al", 0.003, 0.6661, 0.8298], ["O", 0.3646, 0.7492, 0.6469], ["Lu", 0.1231, 0.3437, 0.7824], ["Lu", 0.0445, 0.314, 0.5386], ["Lu", 0.3588, 0.8993, 0.6955], ["O", 0.5582, 0.2764, 0.8738], ["Al", 0.1608, 0.0944, 0.5231], ["O", 0.1513, 0.8052, 0.6516], ["Al", 0.6263, 0.2286, 0.9216], ["Lu", 0.7932, 0.4181, 0.7023], ["O", 0.0649, 0.3415, 0.667], ["O", 0.7591, 0.9528, 0.6811], ["O", 0.6736, 0.7747, 0.6512], ["O", 0.0747, 0.4758, 0.5113], ["Al", 0.2597, 0.8121, 0.6149], ["Lu", 0.2319, 0.3728, 0.6913], ["O", 0.8548, 0.1546, 0.6146], ["Al", 0.8076, 0.5954, 0.9306], ["O", 0.0052, 0.9705, 0.8192], ["O", 0.0965, 0.7726, 0.797], ["Lu", 0.0438, 0.6033, 0.917], ["O", 0.6596, 0.1542, 0.9737], ["O", 0.1056, 0.654, 0.9787], ["O", 0.2608, 0.9577, 0.6314], ["O", 0.9396, 0.578, 0.8641], ["O", 0.1971, 0.7185, 0.5812], ["Al", 0.6458, 0.3609, 0.6243], ["O", 0.1416, 0.753, 0.5036], ["O", 0.9757, 0.2444, 0.7946], ["O", 0.7551, 0.6461, 0.813], ["O", 0.0879, 0.1443, 0.5652], ["O", 0.1592, 0.2087, 0.7225], ["Al", 0.8303, 0.632, 0.7663], ["O", 0.0925, 0.5674, 0.6328], ["O", 0.2618, 0.2595, 0.7998], ["O", 0.7683, 0.4984, 0.7615], ["O", 0.9051, 0.7812, 0.824], ["O", 0.6344, 0.8757, 0.5823], ["Lu", 0.2756, 0.5578, 0.8529], ["Al", 0.7125, 0.0045, 0.7981], ["Lu", 0.6392, 0.945, 0.8897], ["O", 0.6358, 0.2631, 0.5877], ["O", 0.3114, 0.303, 0.636], ["O", 0.2832, 0.7145, 0.7195], ["O", 0.4212, 0.1384, 0.6293], ["Al", 0.3444, 0.6367, 0.6804], ["O", 0.9285, 0.8599, 0.4799], ["Al", 0.7583, 0.7909, 0.8275], ["Lu", 0.0051, 0.0776, 0.7642], ["Lu", 0.9726, 0.0378, 0.6011], ["O", 0.4764, 0.8953, 0.8933], ["O", 0.327, 0.8354, 0.4981], ["Al", 0.8268, 0.2335, 0.7815], ["O", 0.6627, 0.7784, 0.867], ["O", 0.3833, 0.2943, 0.7134], ["O", 0.7838, 0.1603, 0.5329], ["O", 0.4615, 0.592, 0.7044], ["O", 0.6713, 0.4868, 0.5985], ["Lu", 0.7856, 0.1402, 0.6746], ["O", 0.9615, 0.8761, 0.9815], ["Al", 0.5425, 0.4796, 0.6948], ["O", 0.2757, 0.8482, 0.8861], ["O", 0.8723, 0.7208, 0.9309], ["Lu", 0.3362, 0.9991, 0.9074], ["O", 0.957, 0.92, 0.7445], ["O", 0.1133, 0.6917, 0.867], ["Lu", 0.1407, 0.6398, 0.7527], ["Lu", 0.5872, 0.6262, 0.8554], ["O", 0.9167, 0.3344, 0.4928], ["O", 0.8517, 0.3568, 0.9911], ["O", 0.8267, 0.0924, 0.7878], ["O", 0.7388, 0.3065, 0.6598], ["Lu", 0.4751, 0.9759, 0.7826], ["Al", 0.7124, 0.9175, 0.6276], ["Al", 0.3732, 0.9379, 0.5329], ["O", 0.3969, 0.4331, 0.8345], ["O", 0.6283, 0.0378, 0.7521], ["Al", 0.9829, 0.8538, 0.7886], ["O", 0.9891, 0.2502, 0.9493], ["O", 0.9591, 0.3571, 0.8813], ["O", 0.5733, 0.1027, 0.9031], ["O", 0.4854, 0.8446, 0.7359], ["O", 0.9773, 0.9209, 0.8982], ["Al", 0.6436, 0.4461, 0.9292], ["O", 0.0088, 0.8621, 0.5646], ["O", 0.2792, 0.0425, 0.5462], ["O", 0.4016, 0.8418, 0.8121]]}, "structure_after_r2scan": {"lattice_angstrom": [[12.272, 0.0, 0.0], [0.0, 12.272, 0.0], [0.0, 0.0, 33.128]], "sites_fractional": [["Ga", 0.986, 0.9728, 0.4492], ["Ga", 0.26, 0.2791, 0.4628], ["Ga", 0.981, 0.4528, 0.4654], ["Ga", 0.2294, 0.7657, 0.4568], ["Ga", 0.5067, 0.9905, 0.4608], ["Ga", 0.7915, 0.2323, 0.4851], ["Ga", 0.4742, 0.4608, 0.4634], ["Ga", 0.7861, 0.7751, 0.4641], ["Sb", 0.1249, 0.3754, 0.4127], ["Sb", 0.3781, 0.1297, 0.4205], ["Sb", 0.1247, 0.8751, 0.4031], ["Sb", 0.3689, 0.6217, 0.4215], ["Sb", 0.634, 0.3561, 0.4265], ["Sb", 0.8675, 0.1263, 0.4191], ["Sb", 0.6366, 0.8715, 0.4157], ["Sb", 0.8735, 0.6104, 0.4231], ["Ga", 0.9989, 0.2467, 0.3705], ["Ga", 0.2604, 0.0109, 0.3686], ["Ga", 0.9897, 0.7339, 0.37], ["Ga", 0.2521, 0.5048, 0.37], ["Ga", 0.5058, 0.2515, 0.3729], ["Ga", 0.748, 0.0024, 0.3694], ["Ga", 0.4963, 0.7449, 0.3726], ["Ga", 0.7425, 0.4931, 0.3745], ["Sb", 0.125, 0.125, 0.3241], ["Sb", 0.375, 0.375, 0.3241], ["Sb", 0.125, 0.625, 0.3241], ["Sb", 0.375, 0.875, 0.3241], ["Sb", 0.625, 0.125, 0.3241], ["Sb", 0.875, 0.375, 0.3241], ["Sb", 0.625, 0.625, 0.3241], ["Sb", 0.875, 0.875, 0.3241], ["Ga", 0.0, 0.0, 0.2778], ["Ga", 0.25, 0.25, 0.2778], ["Ga", 0.0, 0.5, 0.2778], ["Ga", 0.25, 0.75, 0.2778], ["Ga", 0.5, 0.0, 0.2778], ["Ga", 0.75, 0.25, 0.2778], ["Ga", 0.5, 0.5, 0.2778], ["Ga", 0.75, 0.75, 0.2778], ["Sb", 0.125, 0.375, 0.2315], ["Sb", 0.375, 0.125, 0.2315], ["Sb", 0.125, 0.875, 0.2315], ["Sb", 0.375, 0.625, 0.2315], ["Sb", 0.625, 0.375, 0.2315], ["Sb", 0.875, 0.125, 0.2315], ["Sb", 0.625, 0.875, 0.2315], ["Sb", 0.875, 0.625, 0.2315], ["Ga", 0.0, 0.25, 0.1852], ["Ga", 0.25, 0.0, 0.1852], ["Ga", 0.0, 0.75, 0.1852], ["Ga", 0.25, 0.5, 0.1852], ["Ga", 0.5, 0.25, 0.1852], ["Ga", 0.75, 0.0, 0.1852], ["Ga", 0.5, 0.75, 0.1852], ["Ga", 0.75, 0.5, 0.1852], ["Sb", 0.125, 0.125, 0.1389], ["Sb", 0.375, 0.375, 0.1389], ["Sb", 0.125, 0.625, 0.1389], ["Sb", 0.375, 0.875, 0.1389], ["Sb", 0.625, 0.125, 0.1389], ["Sb", 0.875, 0.375, 0.1389], ["Sb", 0.625, 0.625, 0.1389], ["Sb", 0.875, 0.875, 0.1389], ["Ga", 0.001, 0.9977, 0.0925], ["Ga", 0.2535, 0.2521, 0.0899], ["Ga", 0.9979, 0.5019, 0.0932], ["Ga", 0.2527, 0.7504, 0.0935], ["Ga", 0.4956, 0.007, 0.0904], ["Ga", 0.758, 0.2394, 0.0938], ["Ga", 0.4945, 0.5041, 0.0925], ["Ga", 0.7466, 0.751, 0.0907], ["Sb", 0.1154, 0.3749, 0.0433], ["Sb", 0.3852, 0.1401, 0.0405], ["Sb", 0.1378, 0.8829, 0.0493], ["Sb", 0.3687, 0.6323, 0.0395], ["Sb", 0.6319, 0.376, 0.0549], ["Sb", 0.8674, 0.1053, 0.0435], ["Sb", 0.623, 0.8855, 0.0411], ["Sb", 0.8771, 0.6273, 0.0466], ["Ga", 0.9623, 0.2614, 0.0034], ["Ga", 0.2583, 0.0032, 0.999], ["Ga", 0.0138, 0.7556, 0.0065], ["Ga", 0.1857, 0.5542, 0.0069], ["Ga", 0.5569, 0.244, 0.0009], ["Ga", 0.7247, 0.0187, 0.9867], ["Ga", 0.4436, 0.8168, 0.0051], ["Ga", 0.7722, 0.4705, 0.0082], ["O", 0.7849, 0.2908, 0.825], ["O", 0.1654, 0.2137, 0.4985], ["Al", 0.4222, 0.2432, 0.6626], ["O", 0.3586, 0.0943, 0.8514], ["Al", 0.8956, 0.9817, 0.8577], ["Lu", 0.5698, 0.1911, 0.7408], ["O", 0.9462, 0.5869, 0.7817], ["O", 0.5764, 0.0231, 0.8295], ["Al", 0.9912, 0.4399, 0.6356], ["O", 0.6108, 0.4414, 0.8255], ["Lu", 0.746, 0.6063, 0.6326], ["O", 0.4262, 0.4709, 0.583], ["O", 0.1679, 0.0244, 0.8696], ["Al", 0.5516, 0.5225, 0.5651], ["O", 0.3629, 0.9086, 0.9756], ["O", 0.9781, 0.94, 0.6544], ["O", 0.2559, 0.6039, 0.7937], ["Al", 0.608, 0.4908, 0.7757], ["Al", 0.9043, 0.2375, 0.8471], ["Al", 0.3797, 0.7905, 0.8635], ["Lu", 0.2431, 0.1138, 0.6056], ["Al", 0.0912, 0.3665, 0.875], ["O", 0.3504, 0.8264, 0.5715], ["O", 0.7322, 0.3163, 0.9171], ["O", 0.1336, 0.2279, 0.8696], ["Al", 0.2226, 0.0808, 0.7401], ["Al", 0.1184, 0.9441, 0.6616], ["O", 0.9252, 0.1458, 0.7043], ["Al", 0.0447, 0.6815, 0.6547], ["O", 0.2867, 0.5945, 0.5257], ["O", 0.6967, 0.5264, 0.9641], ["O", 0.7865, 0.6973, 0.5736], ["O", 0.3988, 0.651, 0.8644], ["O", 0.7644, 0.9386, 0.8465], ["Lu", 0.1226, 0.5448, 0.5646], ["Lu", 0.6389, 0.8411, 0.7195], ["Lu", 0.3819, 0.3305, 0.7783], ["Al", 0.5049, 0.3905, 0.8579], ["Lu", 0.3901, 0.6881, 0.7684], ["O", 0.3502, 0.3827, 0.4874], ["O", 0.5299, 0.6056, 0.7864], ["Al", 0.2176, 0.1318, 0.8342], ["Al", 0.4997, 0.1391, 0.8499], ["Al", 0.6662, 0.7538, 0.5524], ["O", 0.9132, 0.7187, 0.6349], ["O", 0.9015, 0.4874, 0.9388], ["Al", 0.3202, 0.4184, 0.612], ["O", 0.5198, 0.4784, 0.8986], ["O", 0.6537, 0.5134, 0.6796], ["Lu", 0.4995, 0.7783, 0.6151], ["Lu", 0.7964, 0.4716, 0.838], ["O", 0.6848, 0.8507, 0.7843], ["Al", 0.7151, 0.1534, 0.581], ["Al", 0.8855, 0.7904, 0.5898], ["O", 0.1572, 0.0656, 0.7875], ["O", 0.7365, 0.2486, 0.7365], ["Al", 0.2618, 0.7309, 0.5356], ["O", 0.1753, 0.9702, 0.7092], ["O", 0.5016, 0.4987, 0.5157], ["O", 0.5639, 0.6625, 0.5714], ["O", 0.2831, 0.5008, 0.6541], ["O", 0.2027, 0.0559, 0.9517], ["O", 0.5014, 0.3672, 0.6529], ["Al", 0.5209, 0.0564, 0.6426], ["O", 0.5417, 0.3981, 0.7417], ["Al", 0.043, 0.1914, 0.6801], ["Al", 0.0304, 0.8451, 0.5127], ["O", 0.4874, 0.9229, 0.6566], ["O", 0.0123, 0.6911, 0.7056], ["O", 0.3583, 0.0362, 0.7378], ["Lu", 0.1129, 0.8551, 0.856], ["O", 0.1482, 0.4666, 0.9061], ["O", 0.8201, 0.9121, 0.6005], ["Al", 0.8777, 0.8508, 0.9366], ["O", 0.1173, 0.431, 0.8288], ["O", 0.8689, 0.4882, 0.6562], ["O", 0.0032, 0.4054, 0.5851], ["O", 0.9151, 0.1164, 0.8731], ["Lu", 0.0678, 0.1097, 0.9129], ["Al", 0.3523, 0.47, 0.5334], ["O", 0.0996, 0.1024, 0.6438], ["O", 0.7132, 0.5311, 0.8899], ["O", 0.4862, 0.2051, 0.7971], ["O", 0.1562, 0.4483, 0.739], ["O", 0.755, 0.9358, 0.9407], ["Al", 0.8741, 0.3434, 0.9331], ["O", 0.2388, 0.4146, 0.5667], ["O", 0.5501, 0.3211, 0.9532], ["O", 0.685, 0.7629, 0.5016], ["O", 0.4795, 0.9833, 0.5125], ["O", 0.544, 0.1572, 0.68], ["O", 0.0753, 0.9809, 0.4971], ["O", 0.7765, 0.717, 0.7272], ["O", 0.6488, 0.0518, 0.6179], ["Lu", 0.8876, 0.8231, 0.6911], ["Al", 0.9838, 0.6536, 0.8294], ["O", 0.3469, 0.7363, 0.6454], ["Lu", 0.1064, 0.3279, 0.7803], ["Lu", 0.0357, 0.3063, 0.537], ["Lu", 0.3396, 0.8861, 0.6951], ["O", 0.5448, 0.2628, 0.8729], ["Al", 0.1491, 0.0853, 0.5214], ["O", 0.1348, 0.7936, 0.6504], ["Al", 0.6111, 0.216, 0.9208], ["Lu", 0.7744, 0.4069, 0.7003], ["O", 0.0471, 0.3308, 0.6655], ["O", 0.7405, 0.9436, 0.6794], ["O", 0.6574, 0.7644, 0.6499], ["O", 0.0641, 0.4701, 0.5102], ["Al", 0.2428, 0.802, 0.6136], ["Lu", 0.2143, 0.361, 0.6896], ["O", 0.837, 0.1428, 0.6123], ["Al", 0.7973, 0.5834, 0.9276], ["O", 0.9873, 0.9578, 0.8179], ["O", 0.0782, 0.7594, 0.7957], ["Lu", 0.0323, 0.5911, 0.9167], ["O", 0.6485, 0.1439, 0.973], ["O", 0.0979, 0.6451, 0.9782], ["O", 0.2429, 0.9472, 0.6296], ["O", 0.9212, 0.5671, 0.8645], ["O", 0.1803, 0.7113, 0.5791], ["Al", 0.6278, 0.3495, 0.6221], ["O", 0.1302, 0.7457, 0.5013], ["O", 0.9577, 0.2313, 0.7932], ["O", 0.7359, 0.6345, 0.8119], ["O", 0.0741, 0.1345, 0.563], ["O", 0.143, 0.1978, 0.7205], ["Al", 0.81, 0.6212, 0.765], ["O", 0.0762, 0.5576, 0.6317], ["O", 0.2468, 0.2453, 0.798], ["O", 0.7495, 0.4872, 0.7598], ["O", 0.8871, 0.7692, 0.8234], ["O", 0.6159, 0.8653, 0.5809], ["Lu", 0.2595, 0.5415, 0.8511], ["Al", 0.6947, 0.992, 0.7974], ["Lu", 0.6224, 0.9326, 0.8893], ["O", 0.6171, 0.2525, 0.5853], ["O", 0.2937, 0.2896, 0.6339], ["O", 0.264, 0.701, 0.7178], ["O", 0.4042, 0.1254, 0.628], ["Al", 0.3253, 0.6235, 0.6786], ["O", 0.9176, 0.8529, 0.4773], ["Al", 0.7408, 0.7788, 0.8269], ["Lu", 0.9866, 0.064, 0.7626], ["Lu", 0.9567, 0.0275, 0.5996], ["O", 0.4603, 0.88, 0.8922], ["O", 0.3168, 0.8266, 0.4972], ["Al", 0.8087, 0.2208, 0.78], ["O", 0.6469, 0.7652, 0.8669], ["O", 0.3658, 0.2811, 0.7117], ["O", 0.7694, 0.1561, 0.5307], ["O", 0.4407, 0.577, 0.7035], ["O", 0.6559, 0.4761, 0.5971], ["Lu", 0.768, 0.1296, 0.6728], ["O", 0.9511, 0.867, 0.9806], ["Al", 0.5236, 0.4661, 0.6932], ["O", 0.2586, 0.835, 0.8865], ["O", 0.8615, 0.7088, 0.9311], ["Lu", 0.3233, 0.9873, 0.9059], ["O", 0.9376, 0.9059, 0.7434], ["O", 0.0959, 0.6788, 0.8659], ["Lu", 0.1207, 0.6266, 0.7515], ["Lu", 0.5703, 0.6131, 0.8542], ["O", 0.9072, 0.3293, 0.4909], ["O", 0.8419, 0.3457, 0.9902], ["O", 0.808, 0.0799, 0.7865], ["O", 0.7209, 0.2955, 0.6574], ["Lu", 0.4553, 0.9623, 0.7831], ["Al", 0.6952, 0.9073, 0.6257], ["Al", 0.3621, 0.9286, 0.5322], ["O", 0.3813, 0.4174, 0.834], ["O", 0.6094, 0.0233, 0.7515], ["Al", 0.9646, 0.8407, 0.7876], ["O", 0.9794, 0.2401, 0.9482], ["O", 0.9434, 0.3434, 0.8795], ["O", 0.5519, 0.0898, 0.9037], ["O", 0.4655, 0.8323, 0.7356], ["O", 0.9629, 0.9095, 0.8973], ["Al", 0.6324, 0.4345, 0.9276], ["O", 0.991, 0.8525, 0.5623], ["O", 0.2671, 0.0333, 0.5446], ["O", 0.3816, 0.8262, 0.8117]]}, "definitions": "The barrier for holes is the channel's valence edge less the insulator's, and that for electrons is the insulator's conduction edge less the channel's. By our own rule, the glass's valence edge passes over one filled level for every 20 anions, which in oxides usually puts it 0.2 to 0.7 eV under the highest, and with nitrogen can put it further. Its conduction edge passes over up to as many empty levels that are spread over fewer than ten atoms.", "run_times": ["r²SCAN and HSE06 on the channel's crystal in our DFT code (8 atoms): 64 s on 16 vCPUs (AMD EPYC).", "melt, quench and vibrations of the glass with PET-MAD, 6 runs (115 atoms): 1,601 to 2,385 s each on 4 vCPUs (AMD EPYC, Intel Xeon).", "r²SCAN relaxation of the glass in our DFT code, 6 runs (115 atoms): 140 to 464 s each on 16 vCPUs (AMD EPYC, Intel Xeon).", "levels of the glass in our DFT code, once with HSE06 and twice with dielectric-dependent PBE0, 6 runs (115 atoms): 364 to 655 s each on 16 vCPUs (AMD EPYC, Intel Xeon).", "melt and quench of the insulator on the channel with PET-MAD, 10 runs (270 atoms): 720 to 1,387 s each on 16 vCPUs (AMD EPYC, Intel Xeon).", "r²SCAN relaxation of the stack in our DFT code, 10 runs (270 atoms): 341 to 865 s each on 16 vCPUs (AMD EPYC, Intel Xeon)."]}